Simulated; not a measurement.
{"formula": "Ti2PSe2", "space_group": "R-3m", "property": "relaxed structure and formation energy", "method": {"name": "r²SCAN+rVV10", "program": "dft", "known_error": "On layered crystals in our tests, it missed measured formation enthalpies by 0.08 eV per atom and volumes by 1.9% on average. Its competing phases and elements may have used any of our builds. Put on one zero, their energies agreed within 0.13 meV per atom in nine of ten, but about one magnetic run in fifty ended in another state."}, "notes": ["A learned potential took the relaxation's first steps, and DFT finished it. No distortion of lower symmetry was looked for, except any that an order of spins or orbitals brings, so the crystal may be unstable against one.", "The hull is built from a list of measured and predicted phases of these elements, in the same method. Most of those were relaxed by a learned potential and then loosely by DFT, which in a few left the potential's cell as it was.", "In our tests the cohesive energies of 22 transition metals missed by 0.4 eV per atom on average, and a compound carries its elements' errors in proportion.", "The states at the Fermi level are averaged over about 0.1 eV.", "Our list of phases has no other structure of this formula, so none was compared."], "values": {"formation_energy_eV_per_atom": -1.301, "energy_above_hull_meV_per_atom": 14, "cohesive_energy_eV_per_atom": 5.06, "band_gap_eV": 0.0, "states_at_fermi_level_per_eV_per_atom": 0.4, "unenhanced_sommerfeld_coefficient_mJ_per_K2_per_mol_of_atoms": 0.94, "density_g_per_cm3": 4.94, "volume_Å3_per_atom": 19.15, "magnetic_order": "none", "dimensions_of_bonding": 2, "is_polar": false, "nearest_neighbours_Å": {"Ti–P": 2.48, "Ti–Se": 2.55}, "neighbours": {"Ti": "3 P at 2.48 Å and 3 Se at 2.55 Å [TiP₃Se₃ octahedron]", "P": "6 Ti at 2.48 Å", "Se": "3 Ti at 2.55 Å"}, "shortest_distances_of_other_pairs_Å": {"Ti–Ti": 3.49}, "lowest_mixture_of_other_formulas": [{"formula": "TiSe2", "space_group": "P-3m1", "share_of_atoms": 0.6, "formation_energy_eV_per_atom": -1.304, "structure_is_from": "the Materials Project"}, {"formula": "TiP", "space_group": "P6_3/mmc", "share_of_atoms": 0.4, "formation_energy_eV_per_atom": -1.333, "structure_is_from": "the Materials Project"}], "energy_above_that_mixture_meV_per_atom": 14}, "structure": {"cell": {"a": 3.515, "c": 26.852}, "sites": [["Ti", "6c", 0, 0, 0.3861], ["P", "3a", 0, 0, 0], ["Se", "6c", 0, 0, 0.2228]], "relaxed_in": "r²SCAN+rVV10", "before_relaxation": {"source": "a calculated one, made by putting other elements into a structure from the Materials Project or the Crystallography Open Database and relaxing it with the learned potential PET-OMat", "space_group": "R-3m", "cell": {"a": 3.524, "c": 28.29}, "sites": [["Ti", "6c", 0, 0, 0.3834], ["P", "3a", 0, 0, 0], ["Se", "6c", 0, 0, 0.2278]]}}, "notes_on_the_results": {"notes": ["Through its 3 P and 3 Se, Ti shares edges with 9 Ti, and corners with 3 Ti (Ti–P–Ti 180°).", "The strongest bonds, judged by their lengths, form layers, and the shortest contact between those is Se–Se at 3.63 Å.", "The formation energy is relative to ω-Ti (lower in r²SCAN+rVV10 than its usual form), black P (measured enthalpies usually start from red P or else from white P, which lies higher) and trigonal Se.", "No lower state came from starting with parallel spins."]}, "run_times": {"relaxation_and_ground_state": ["r²SCAN+rVV10 single point, 4 runs (5 atoms): from 7 s (432 k-points, light settings) to 12 s (432 k-points, spin-polarised, light settings) on 4 vCPUs (Intel Xeon), summing to 36 s.", "r²SCAN+rVV10 relaxation, 2 runs (5 atoms): 9 s (432 k-points, 7 steps) and 10 s (1,024 k-points, 3 steps) on 4 vCPUs (AMD EPYC).", "r²SCAN+rVV10 single point with band energies (5 atoms, 578 k-points, bands at 267 k-points): 12 s on 4 vCPUs (Intel Xeon 6975P-C).", "Together these used 4.5 vCPU-minutes."]}}